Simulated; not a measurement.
{"formula": "PtAu2", "space_group": "R-3m", "property": "optical response and colour of a metal", "method": {"name": "r²SCAN", "program": "dft", "known_error": "In our tests on 21 metals, its reflectance near 633 nm missed the measured one by 4 percentage points in the median, but by 19 to 28 in copper, TiN and AuAl₂, and in an earlier test by 38 in VN."}, "notes": ["The spectrum is that of independent particles, without local fields or spin–orbit coupling. The free electrons' damping isn't calculated, but taken as 0.1 eV. The transitions between bands are smeared by 0.1 eV, and their lifetimes, which would smooth peaks and dips, are left out.", "A reflectance is a flat surface's at normal incidence, and the colour is that of its mirror reflection in daylight. They and ε are means over polarisations. The film is free-standing and has that mean ε, and the sunlight is AM1.5G. The sphere is far smaller than the wavelength, and a value for a range is a mean over photon energy.", "r²SCAN puts the filled d bands of Au too high, so any transitions from them begin too low, in a true metal by some tenths of an eV.", "The lowest plasmon is taken as the first energy at which ε₁ rises through zero with an ε₂ under 2, or under 5 if that zero is sharp. The strongest peak of energy loss can lie far higher. Over 8 eV ε₁ often grazes zero, so the plasmon can be many eV wide, and another zero could have counted. Its energy hasn't been tested against measurement."], "caution": "The crystal's structure or ground state is in some doubt; see the notes after the results.", "values": {"unscreened_plasma_energy_of_free_electrons_eV": 7.0, "least_unscreened_plasma_energy_over_polarisations_eV": 6.43, "polarisation_of_plasmon_and_onset": "across c", "lowest_plasmon_eV": 22.88, "interband_onset_eV": null, "reflectance_percent": {"450 nm": 57, "550 nm": 63, "633 nm": 66, "650 nm": 67}, "permittivity_at_633_nm": {"ε1": -11, "ε2": 17}, "interband_ε2": {"0.5 eV": 77, "0.75 eV": 32, "1 eV": 21, "1.25 eV": 21, "1.5 eV": 21, "2 eV": 16, "3 eV": 9.2, "5 eV": 5.1}, "plasmonic_quality_−ε1/ε2_at_633_nm": 0.65, "colour_CIELAB": {"L*": 83, "a*": 0, "b*": 6, "C*": 6}, "sunlight_absorbed_by_an_opaque_piece_percent": 30, "daylight_through_a_10_nm_film_percent": 27, "width_of_hyperbolic_range_eV": 0.0, "absorption_of_a_small_sphere_in_water_um2_per_um3": {"400 to 700 nm": 20, "700 to 1350 nm": 4.2}, "mean_interband_ε2_from_800_to_2500_nm": 29}, "structure": {"cell": {"a": 2.845, "c": 42.852}, "sites": [["Pt", "3a", 0, 0, 0], ["Pt", "3b", 0, 0, 0.5], ["Au", "6c", 0, 0, 0.1119], ["Au", "6c", 0, 0, 0.2782]], "relaxed_in": "r²SCAN", "starting_structure": "a calculated one from the Alexandria database"}, "ground_state": {"method": "r²SCAN", "program": "dft", "energy_above_hull_meV_per_atom": 19, "magnetic_order": "none"}, "notes_on_the_results": {"notes": ["The free electrons' plasma energy is 7.00 eV (7.3 across c and 6.4 along c). The plasmon is given for light polarised across c, where the crystal conducts best. That polarisation's ε₁ first rises through zero at 5.16 eV, but with an ε₂ of 5.0 that is too damped to count as a plasmon. With such a loss a zero counts only if its width is under a fifth of its energy, and this one's width is 4.39 eV. The lowest zero that is sharp, or has little loss, is the plasmon at 22.88 eV.", "For light polarised across c, the ε₂ of the transitions between bands is already over 1 at 0.3 eV, the lowest energy that is looked at, so no onset is given. A clear window, in which it stays under 1 just above the plasmon, is looked for only where the plasmon lies under 5 eV.", "The absorption of a small sphere of it in water has no strong, clear peak between 0.5 and 5 eV, but rises to 74 μm² per μm³ by 5 eV. The sphere's plasmon needs ε₁ near −3.5 and a small ε₂.", "From 4.97 eV to 5.15 eV, ε₁ is negative for one polarisation and positive for another. But to count as hyperbolic it has to be larger in size than ε₂ in both, and no such range is 0.05 eV wide. Within that stretch it comes nearest at 5.07 eV, where ε is −0.22 + 5.1i across c and 0.23 + 5.0i along c.", "The remaining notes are on the crystal's structure and ground state.", "Another structure of this formula, one from Alexandria in space group P-3m1, lies 6 meV per atom below the crystal."]}, "run_times": {"this_property": ["r²SCAN single point with independent-particle optics (6 atoms, 625 k-points, 101 bands, k·p interpolation between the k-points): 1.8 min on 4 vCPUs (Intel Xeon)."]}}